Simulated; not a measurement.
{"formula": "NaW6CCl18", "space_group": "P1", "property": "magnetic ground state among collinear orders", "method": {"name": "r²SCAN+U+rVV10 (U = 3 eV on W)", "program": "dft", "known_error": "On oxides and halides with a U in our tests, it told rightly whether a magnet has a net moment or is an antiferromagnet in 158 of 184, missed measured ordered moments by 0.3 μB on average, and gave an order to 10 of 11 that really have none. Its competing phases and elements may have used any of our builds. Put on one zero, their energies agreed within 0.13 meV per atom in nine of ten, but about one magnetic run in fifty ended in another state."}, "notes": ["The moments are spins alone, and a site's is that within a sphere whose radius is about 0.4 of its atom's shortest bond. That holds only a third to three quarters of a 4d or 5d ion's spin.", "A label such as W5 counts that element's sites, in the structure's order.", "The values with spin–orbit coupling rest on a further run, with no atom moved and the spins started along c. All the others leave it out.", "The magnetic orders were compared without spin–orbit coupling, which is strong on W, and can change which is lowest.", "With a U, an order of the d orbitals can distort a crystal far more than it really does."], "caution": "Some of these results are doubtful; see the notes after them.", "structure": {"cell": {"a": 9.098, "b": 9.11, "c": 17.438, "alpha": 89.58, "beta": 89.14, "gamma": 60.15}, "sites": [["Na", "1a", 0, 0, 0], ["Na", "1a", 0.0039, 0.9919, 0.5001], ["W", "1a", 0.1602, 0.2991, 0.8311], ["W", "1a", 0.1642, 0.2909, 0.6645], ["W", "1a", 0.2971, 0.5319, 0.6662], ["W", "1a", 0.2984, 0.5369, 0.833], ["W", "1a", 0.4591, 0.8336, 0.1638], ["W", "1a", 0.4617, 0.8353, 0.3305], ["W", "1a", 0.5377, 0.152, 0.6658], ["W", "1a", 0.5401, 0.1655, 0.8317], ["W", "1a", 0.6928, 0.4606, 0.1663], ["W", "1a", 0.7074, 0.4559, 0.3323], ["W", "1a", 0.8328, 0.7015, 0.1661], ["W", "1a", 0.8375, 0.6977, 0.3327], ["C", "1a", 0.3417, 0.3224, 0.7487], ["C", "1a", 0.6668, 0.6554, 0.2486], ["Cl", "1a", 0.039, 0.7377, 0.4034], ["Cl", "1a", 0.0385, 0.7387, 0.095], ["Cl", "1a", 0.071, 0.7347, 0.7491], ["Cl", "1a", 0.0729, 0.5124, 0.2473], ["Cl", "1a", 0.0944, 0.5268, 0.9207], ["Cl", "1a", 0.1029, 0.5208, 0.5762], ["Cl", "1a", 0.1885, 0.0667, 0.7503], ["Cl", "1a", 0.2198, 0.0408, 0.4013], ["Cl", "1a", 0.2208, 0.04, 0.0922], ["Cl", "1a", 0.2589, 0.7787, 0.904], ["Cl", "1a", 0.2585, 0.8075, 0.2495], ["Cl", "1a", 0.2627, 0.7723, 0.5948], ["Cl", "1a", 0.3712, 0.1026, 0.9188], ["Cl", "1a", 0.3762, 0.0885, 0.5773], ["Cl", "1a", 0.4103, 0.0709, 0.2467], ["Cl", "1a", 0.469, 0.6226, 0.0772], ["Cl", "1a", 0.4749, 0.6231, 0.4189], ["Cl", "1a", 0.4856, 0.5849, 0.7469], ["Cl", "1a", 0.5145, 0.4065, 0.2534], ["Cl", "1a", 0.5271, 0.3728, 0.9205], ["Cl", "1a", 0.5287, 0.3619, 0.5784], ["Cl", "1a", 0.5898, 0.9223, 0.7527], ["Cl", "1a", 0.6235, 0.8997, 0.4198], ["Cl", "1a", 0.6288, 0.8962, 0.0752], ["Cl", "1a", 0.7272, 0.221, 0.0964], ["Cl", "1a", 0.7404, 0.1844, 0.745], ["Cl", "1a", 0.7454, 0.2151, 0.4034], ["Cl", "1a", 0.7781, 0.9454, 0.5955], ["Cl", "1a", 0.7803, 0.9652, 0.9016], ["Cl", "1a", 0.8088, 0.9267, 0.2485], ["Cl", "1a", 0.8945, 0.4712, 0.0791], ["Cl", "1a", 0.901, 0.4681, 0.421], ["Cl", "1a", 0.9265, 0.2572, 0.2462], ["Cl", "1a", 0.9255, 0.4806, 0.748], ["Cl", "1a", 0.9531, 0.2639, 0.9028], ["Cl", "1a", 0.9596, 0.2557, 0.5934]], "relaxed_in": "r²SCAN+U+rVV10 (U = 3 eV on W)", "starting_structure": "a calculated one from the Materials Project"}, "values": {"magnetic_order": "ferrimagnetic", "kind_of_order_is_decided_in_this_method": true, "net_moment_μB_per_formula_unit": 3.0, "magnetisation_T": 0.056, "site_moments_μB": {"W5": -1.35, "W8": 0.97, "W2": -1.34, "W12": -1.34, "W9": 0.98, "W4": -1.35, "W7": 0.98, "W6": 1.2, "W11": 1.18, "W1": 1.2, "W3": 1.18, "W10": 0.97, "C2": -0.15, "C1": -0.15}, "with_spin_orbit": {"sizes_of_spin_moments_μB": {"W": {"from": 0.95, "to": 1.32}}, "net_spin_moment_μB_per_formula_unit": 2.94}, "without_it_on_the_same_k_points": {"sizes_of_spin_moments_μB": {"W": {"from": 0.97, "to": 1.35}}, "net_spin_moment_μB_per_formula_unit": 3.0}, "list_of_orders": [{"order": "the ground state's order (spins opposed in none of the W7–W8 pairs at 2.90 Å, none of the W10–W9 pairs at 2.90 Å, all of the W5–W6 pairs at 2.91 Å and none of the W10–W6 pairs at 6.36 Å)", "energy_meV_per_magnetic_atom": 0}, {"order": "spins opposed in none of the W7–W8 pairs at 2.90 Å, all of the W10–W9 pairs at 2.90 Å, none of the W5–W6 pairs at 2.91 Å and all of the W10–W6 pairs at 6.36 Å", "energy_meV_per_magnetic_atom": 18.3}, {"order": "spins opposed in none of the W7–W8 pairs at 2.90 Å, all of the W10–W9 pairs at 2.90 Å, none of the W5–W6 pairs at 2.91 Å and none of the W10–W6 pairs at 6.36 Å", "energy_meV_per_magnetic_atom": 18.6}, {"order": "spins opposed in all of the W7–W8 pairs at 2.90 Å, none of the W10–W9 pairs at 2.90 Å, all of the W5–W6 pairs at 2.91 Å and all of the W10–W6 pairs at 6.36 Å", "energy_meV_per_magnetic_atom": 26}]}, "ground_state": {"method": "r²SCAN+U+rVV10", "program": "dft", "energy_above_hull_meV_per_atom": 172}, "notes_on_the_results": {"notes": ["By their coarse meshes of k-points, the list's energies can be several meV off.", "The crystal's relaxation began in space group P6_3/m with 52 atoms in the primitive cell, and didn't keep that symmetry.", "The lowest calculated mixture of competing phases rests on the fitted energy of W, with which that metal's compounds are usually off by 0.1 eV for each of its atoms, and seldom by over 0.3. Alloys and other metal-rich compounds of W are left out in r²SCAN+U+rVV10, and one of them might lower the mixture.", "Spins are opposed in all of the W11–W12 pairs at 2.91 Å and in all of the W1–W2 pairs at 2.91 Å.", "This is the lowest state found from 49 collinear starts. The list's distances and energies, per W, are from rougher runs with fewer k-points, on the structure relaxed from parallel spins. Some spins of a parallel start turned over by themselves, so there is no relaxed parallel state to compare with. The list leaves out further states, from +25 up.", "The electrons with a U may settle in several states, and this is the lowest that a search found in this cell. The orbitals with a U have less symmetry than the starting structure, and the atoms were free to follow.", "A U works against bonds between atoms of Mo or W, and favours moments in their place. In our tests the U stretched the Mo–Mo pairs of four halides 0.6 to 0.7 Å beyond their measured lengths, which r²SCAN alone missed by 0.2 to 0.3. It stretched two other crystals' by 0.2, and left several as they were. In this crystal, atoms of Mo or W have moments, and their polyhedra share edges or faces. Not all such neighbours really bond. But if these do, their moments, their couplings and the gap may be false, and a form with shorter bonds may be more stable.", "The gap in r²SCAN+U+rVV10 may be too narrow, but a U on Mo or W can also open a gap in a crystal that is really a metal."]}}